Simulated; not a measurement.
{"formula": "MgCo2", "space_group": "P6_3/mmc", "property": "vacancy", "of": {"defect": "Co vacancy", "site": ["Co", "2a", 0, 0, 0], "charge": 0}, "method": {"name": "r²SCAN supercell, relaxed in a fixed cell", "program": "dft", "known_error": "In 25 pure metals the vacancy's energy was 0.3 eV from the measured one on average and up to 1.1 eV off; no alloy or metallic compound was checked, and of magnetic compounds only two oxides, whose O vacancies were 0.3 and 0.9 eV too high."}, "notes": ["It is in a ferromagnetic supercell of 96 atoms that repeats every 9.6 Å.", "An element's sites are numbered in the order in which the structure lists them.", "The remaining notes are on the crystal's structure and ground state.", "r²SCAN puts the magnetic metals Cr, Fe and Co too low in energy beside many of their compounds, so one that has been made can seem unstable, most of all where that element is among its competing phases.", "r²SCAN can give a metal moments that are too large, or that the real one lacks, and can choose the wrong order."], "caution": "Some of these results are doubtful; see the notes after them.", "structure": {"cell": {"a": 4.82, "c": 7.868}, "sites": [["Mg", "4f", "1/3", "2/3", 0.0621], ["Co", "2a", 0, 0, 0], ["Co", "6h", 0.8305, 0.661, 0.25]], "relaxed_in": "r²SCAN", "starting_structure": "a calculated one from the Materials Project"}, "values": {"formation_energy_with_its_atom_put_in_its_element_eV": 1.27, "the_same_with_no_atom_moved_eV": 1.36, "element_as": "ferromagnetic fcc Co (space group Fm-3m, lower in r²SCAN than its usual form)", "change_of_net_moment_muB": -1.6}, "ground_state": {"method": "r²SCAN", "program": "dft", "energy_above_hull_meV_per_atom": 24, "magnetic_order": "ferromagnetic"}, "notes_on_the_results": {"notes": ["Of the sites that DFT relaxed, the cheapest is Co1.", "Relaxing moves the nearest atoms: 6 Co by 0.01 Å inwards; 6 Mg by 0.02 Å inwards.", "A learned potential (PET-OMat) gave DFT its first guesses, and found no other low minimum by pushing the atoms around this vacancy. Also relaxed: Co2, 0.05 eV higher (its largest move is Co's 0.08 Å).", "The crystal lies above a mixture that has elemental Co, so Co's chemical potential in it may be above the element's, which would raise the energy by as much.", "The remaining notes are on the crystal's structure and ground state.", "Another structure of this formula, in space group P6_3/mmc too but with its atoms arranged differently, lies 5 meV per atom below the crystal."]}, "run_times": {"this_property": ["The learned potential PET-OMat, relaxations of a supercell with a vacancy (95 atoms, 2 defect positions): 64 s on 16 vCPUs (AMD EPYC).", "r²SCAN relaxation in a fixed cell, 3 runs (18 k-points, spin-polarised): from 80 s (95 atoms, 5 steps) to 12 min (95 atoms, 9 steps) on 16 vCPUs, summing to 17 min.", "r²SCAN single point, 5 runs (spin-polarised): from 21 s (12 atoms, 1,152 k-points) to 25 min (95 atoms, 144 k-points) on 16 vCPUs, summing to 38 min.", "r²SCAN single point (12 atoms, 144 k-points, spin-polarised): 14 s on 4 vCPUs (Intel Xeon).", "Together these used 15 vCPU-hours.", "Its runs, timed or not, include those on the perfect crystal, but not any shared ones behind its element's energy."]}}